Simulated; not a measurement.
{"formula": "C2H8N4O4S2", "space_group": "P-1", "property": "Bader charges", "method": {"name": "r²SCAN+rVV10, with Bader's analysis of the density", "program": "our DFT code", "known_error": "In our tests on over 100 crystals, our DFT code's and VASP's mean charges of an element differed by 0.01 e in the median, and by about 0.3 e at most, in perchlorates, where our DFT code's match a calculation with all the electrons."}, "notes": ["Sites are numbered by element in the order of the structure's list, and are given only where an element's atoms differ by 0.05 e or more.", "A Bader charge is not an oxidation state: in a salt it's usually smaller, and in an alloy it also counts how the atoms share the space.", "Our own script averages the atoms' charges, and gives any maximum of the density on a bond between two like atoms of a non-metal or metalloid to those atoms.", "The remaining notes are on the crystal's structure and ground state.", "In a crystal of molecules, the gap in r²SCAN+rVV10 was typically 35 to 45% narrower than by G₀W₀ in our tests."], "values": {"mean_charges_e": {"C": 1.3, "H": 0.52, "O": -1.4, "N": -1.31, "S": 2.03}, "charges_of_unlike_sites_e": {"C1": 1.83, "C2": 0.77, "H1": 0.5, "H2": 0.49, "H3": 0.52, "H4": 0.5, "H5": 0.51, "H6": 0.49, "H7": 0.5, "H8": 0.66, "O1": -1.42, "O2": -1.42, "O3": -1.41, "O4": -1.33, "S1": 4.03, "S2": 0.03}, "mean_basin_volumes_Å3": {"C": 5.6, "H": 2.5, "O": 16.3, "N": 14.8, "S": 16.7}}, "structure": {"cell": {"a": 7.816, "b": 8.028, "c": 7.806, "alpha": 59.75, "beta": 66.17, "gamma": 88}, "sites": [["C", "2i", 0.0163, 0.0531, 0.2343], ["C", "2i", 0.2862, 0.2326, 0.2129], ["H", "2i", 0.0313, 0.7971, 0.2384], ["H", "2i", 0.0296, 0.3057, 0.2337], ["H", "2i", 0.2214, 0.8266, 0.7527], ["H", "2i", 0.2304, 0.0508, 0.7385], ["H", "2i", 0.2336, 0.9113, 0.2187], ["H", "2i", 0.2192, 0.4632, 0.2556], ["H", "2i", 0.4436, 0.4098, 0.232], ["H", "2i", 0.4652, 0.669, 0.345], ["O", "2i", 0.0314, 0.458, 0.7437], ["O", "2i", 0.3059, 0.5909, 0.7462], ["O", "2i", 0.3029, 0.3003, 0.7225], ["O", "2i", 0.3237, 0.6219, 0.4105], ["N", "2i", 0.0965, 0.9058, 0.2361], ["N", "2i", 0.1058, 0.2014, 0.2273], ["N", "2i", 0.1568, 0.9382, 0.7546], ["N", "2i", 0.3156, 0.3782, 0.2391], ["S", "2i", 0.2374, 0.4866, 0.6708], ["S", "2i", 0.4545, 0.1057, 0.1659]], "relaxed_in": "r²SCAN+rVV10", "starting_structure": "a measured one from the Crystallography Open Database"}, "ground_state": {"method": "r²SCAN+rVV10", "program": "our DFT code", "energy_above_hull_meV_per_atom": 68, "magnetic_order": "none"}, "notes_on_the_results": {"notes": ["The remaining notes are on the crystal's structure and ground state.", "Its volume ends 6% smaller than in the measured structure from which it began. The calculation leaves out thermal and zero-point expansion."]}, "run_times": {"this_property": ["Our DFT code, r²SCAN+rVV10 single point with Bader charges (40 atoms, 5×5×5 k-mesh): 25 s on 16 vCPUs (AMD EPYC)."]}}